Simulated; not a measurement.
{"formula": "CoIr", "space_group": "Pmmn", "property": "Mössbauer parameters", "of": {"nucleus": "193Ir"}, "method": {"name": "r²SCAN", "program": "dft", "known_error": "These runs use the DFT code's usual PAW data, as the ground state did."}, "notes": ["The hyperfine field rests on the calculated magnetic order, leaves out its orbital and dipolar parts, which can be as large, and isn't given as a value. It has hardly been tested at this nucleus, and may be several times off.", "Spin–orbit coupling is left out, which can move the gradients at and beside Ir. In our tests it moved some heavy elements' by next to nothing, and Bi's in Bi₂Se₃ by over half.", "The gradients are those of the magnetic state, whose order, uneven filling of the orbitals or slight distortion can give a site a gradient or an asymmetry that the structure's symmetry forbids.", "The remaining notes are on the crystal's structure and ground state.", "r²SCAN puts the magnetic metals Cr, Fe and Co too low in energy beside many of their compounds, so one that has been made can seem unstable, most of all where that element is among its competing phases.", "r²SCAN can give a metal moments that are too large, or that the real one lacks, and can choose the wrong order."], "caution": "The crystal's structure or ground state is in some doubt; see the notes after the results.", "values": {"sites": {"Ir": {"isomer_shift_mm_per_s": 0.7, "quadrupole_splitting_mm_per_s": -0.2, "Vzz_1e21_V_per_m2": -1.23, "asymmetry": 0.67, "Vzz_axis": "along a (towards a neighbouring Ir)", "contact_hyperfine_field_T": null}}}, "structure": {"origin_choice": 2, "cell": {"a": 2.668, "b": 4.251, "c": 4.517}, "sites": [["Co", "2a", 0.25, 0.25, 0.0776], ["Ir", "2b", 0.25, 0.75, 0.4166]], "relaxed_in": "r²SCAN", "starting_structure": "a calculated one from the Alexandria database"}, "ground_state": {"method": "r²SCAN", "program": "dft", "energy_above_hull_meV_per_atom": 29, "magnetic_order": "ferromagnetic"}, "notes_on_the_results": {"notes": ["The parameters are for atoms at rest. Velocities are for the γ ray of 73 keV. The splitting has the sign of eQVzz, for the ground level's tabulated quadrupole moment Q of +751 mb (Stone, IAEA, INDC(NDS)-0833, 2021).", "At Ir the calculation gives a contact hyperfine field of −45.7 T, counted as positive along the crystal's net spin moment.", "By Löwdin's projections in the DFT code, Ir's d orbitals hold 7.96 electrons, and dxy + dx²−y² − (dxz + dyz)/2 − dz² is +0.08, with z along the axis of Vzz. These counts move charge from anions to cations, so they compare only between sites with like neighbours, and to about 0.03 electron. A positive imbalance makes Vzz more positive, but uneven p orbitals, which aren't counted, often outweigh it.", "The isomer shift is against Ir metal, from the density at the nucleus by a straight line that is fitted to the measured shifts of 7 sites. So few sites make the known error itself unsure, and five of them are complex ions, which we calculated in salts of our own choice.", "The remaining notes are on the crystal's structure and ground state.", "Another structure of this formula, one from the Materials Project in space group P-6m2, lies 18 meV per atom below the crystal."]}, "run_times": {"this_property": ["r²SCAN single point with electric field gradients (4 atoms, 19,152 k-points, spin-polarised): 2.9 min on 16 vCPUs (Intel Xeon).", "r²SCAN single point with electric field gradients on a coarser k-mesh as a check (4 atoms, 7,436 k-points, spin-polarised): 31 s on 16 vCPUs (Intel Xeon).", "r²SCAN single point (4 atoms, 3,960 k-points, spin-polarised): 42 s on 16 vCPUs (AMD EPYC).", "Together these used 66 vCPU-minutes."]}}